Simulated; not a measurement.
{"material": "Ir(111) on ZrC(001) (rock salt structure)", "family": "metal films on ceramics with which they would react", "design": {"metal": "Ir(111)", "substrate": "ZrC(001)"}, "interface": "Ir(111) on ZrC(001) (rock salt structure)", "metal_structure": "fcc", "model": "A clean film on a clean face, at 0 K. It is strained to a common cell with at least six of its atoms to a layer, and never to a smaller one or a multiple of that, even where the two lattices match, so it usually meets the face at many different sites. The work of adhesion is the work to part them, or twice the metal's surface energy if that is less. The contact angle follows from it by the Young–Dupré equation.", "method": "r²SCAN+rVV10 with PAW at 450 eV, in the DFT code. The learned potential PET-MAD searched for the face's reconstruction and the film's placing, and DFT relaxed the lowest that it found, with the ceramic's lower half held and the film's outer layers rigid. There is no dipole correction. Each material's crystal and surface energy, and an insulator's band edges, were calculated once beforehand, and aren't among this design's timed runs.", "check_against_measurements": {"summary": "This method failed its check. On 45 pairs that would react, changes in the work of adhesion were 1.3 J/m² from those of liquid drops, mostly read at second hand, where 0.45 was allowed and predicting none gives 0.94. Under half of the large changes had the right sign. The drops' works were divided by 0.78, for temperature. A real drop lies on the products of its reaction, while this film lies on the unreacted crystal. The angle was not scored, and the height and any barrier are unchecked.", "properties": {}}, "work_of_adhesion_J_per_m2": 3.48, "work_to_part_J_per_m2": 3.48, "work_to_part_before_sides_relax_J_per_m2": 4.38, "work_to_part_by_PET_MAD_J_per_m2": 2.78, "given_back_as_sides_relax_J_per_m2": {"film": 0.85, "ceramic": 0.05}, "contact_angle_degrees": 79, "metal_surface_energy_J_per_m2": 2.91, "ceramic_surface_energy_mean_of_both_faces_J_per_m2": 2.0, "first_layer_above_highest_ceramic_atom_angstrom": 2.22, "first_layer_to_nearest_ceramic_atom": {"Ir–Zr": {"least_angstrom": 2.61, "mean_angstrom": 2.75, "film_atoms": 14, "film_atoms_near_the_least": 12, "near_means_within_angstrom": 0.35}, "Ir–C": {"least_angstrom": 2.1, "mean_angstrom": 2.61, "film_atoms": 14, "film_atoms_near_the_least": 8, "near_means_within_angstrom": 0.35}}, "in_the_top_angstrom_of_a_cell_of_the_bare_face": "1 C and 1 Zr", "area_angstrom2": 88.5, "film_principal_strains": [0.0015, -0.0088], "angle_as_laid_between_film_shortest_in_plane_bond_and_face_shortest_repeat_degrees": 15.3, "k_mesh": [5, 2, 1], "structure_relaxed_by_PET_MAD": {"cell_angstrom": [[3.326, 3.326, 0.0], [-13.302, 13.302, 0.0], [0.0, 0.0, 27.083]], "elements": ["Zr", "Zr", "Zr", "Zr", "Zr", "Zr", "Zr", "Zr", "C", "C", "C", "C", "C", "C", "C", "C", "Zr", "Zr", "Zr", "Zr", "Zr", "Zr", "Zr", "Zr", "C", "C", "C", "C", "C", "C", "C", "C", "Zr", "Zr", "Zr", "Zr", "Zr", "Zr", "Zr", "Zr", "C", "C", "C", "C", "C", "C", "C", "C", "Zr", "Zr", "Zr", "Zr", "Zr", "Zr", "Zr", "Zr", "C", "C", "C", "C", "C", "C", "C", "C", "Ir", "Ir", "Ir", "Ir", "Ir", "Ir", "Ir", "Ir", "Ir", "Ir", "Ir", "Ir", "Ir", "Ir", "Ir", "Ir", "Ir", "Ir", "Ir", "Ir", "Ir", "Ir", "Ir", "Ir", "Ir", "Ir", "Ir", "Ir", "Ir", "Ir", "Ir", "Ir", "Ir", "Ir", "Ir", "Ir", "Ir", "Ir", "Ir", "Ir", "Ir", "Ir", "Ir", "Ir", "Ir", "Ir", "Ir", "Ir", "Ir", "Ir", "Ir", "Ir", "Ir", "Ir", "Ir", "Ir"], "positions_angstrom": [[-8.314, 11.639, 5.564], [-11.639, 11.639, 5.564], [-4.988, 8.314, 5.564], [-8.314, 8.314, 5.564], [-1.663, 4.988, 5.564], [-4.988, 4.988, 5.564], [1.663, 1.663, 5.564], [-1.663, 1.663, 5.564], [-6.651, 13.301, 5.5], [-9.976, 13.301, 5.5], [-3.325, 9.976, 5.5], [-6.651, 9.976, 5.5], [0.0, 6.65, 5.5], [-3.325, 6.65, 5.5], [-9.976, 16.627, 5.5], [0.0, 3.324, 5.5], [-9.977, 9.977, 7.834], [-9.977, 13.302, 7.834], [-6.651, 6.651, 7.834], [-6.651, 9.977, 7.834], [-3.326, 3.326, 7.834], [-3.326, 6.651, 7.834], [0.0, 0.0, 7.834], [-0.0, 3.326, 7.834], [-8.314, 11.639, 7.834], [-11.639, 11.639, 7.834], [-4.988, 8.314, 7.834], [-8.314, 8.314, 7.834], [-1.663, 4.988, 7.834], [-4.988, 4.988, 7.834], [1.663, 1.663, 7.834], [-1.663, 1.663, 7.834], [-8.317, 11.647, 10.186], [-11.646, 11.648, 10.18], [-4.978, 8.307, 10.179], [-8.306, 8.31, 10.185], [-1.657, 4.986, 10.19], [-4.981, 4.986, 10.168], [1.661, 1.668, 10.167], [-1.664, 1.667, 10.189], [-9.99, 9.991, 10.176], [-9.976, 13.302, 10.194], [-6.647, 6.648, 10.194], [-6.632, 9.959, 10.176], [-3.313, 3.312, 10.191], [-3.322, 6.649, 10.151], [0.001, -0.0, 10.151], [-0.009, 3.334, 10.19], [-6.659, 13.308, 12.457], [-10.02, 13.336, 12.498], [-3.288, 9.931, 12.498], [-6.64, 9.965, 12.456], [-0.021, 6.665, 12.492], [-3.312, 6.636, 12.439], [-9.988, 16.636, 12.438], [0.019, 3.298, 12.492], [-8.296, 11.629, 12.469], [-11.679, 11.688, 12.603], [-4.933, 8.269, 12.606], [-8.319, 8.327, 12.464], [-1.679, 5.013, 12.554], [-4.969, 4.977, 12.439], [1.657, 1.677, 12.438], [-1.633, 1.64, 12.552], [2.221, 4.516, 14.678], [1.625, 1.782, 14.528], [0.404, 6.327, 15.103], [-0.32, 3.727, 15.102], [-1.535, 8.268, 14.527], [-2.132, 5.543, 14.68], [-3.439, 10.18, 15.127], [-4.238, 7.651, 14.779], [-5.257, 11.983, 14.509], [-6.062, 9.455, 15.074], [-7.163, 13.885, 15.075], [-7.958, 11.359, 14.513], [-8.968, 15.707, 14.773], [-9.764, 13.18, 15.126], [0.068, 2.168, 17.139], [2.677, 2.911, 17.038], [-1.861, 4.108, 17.227], [0.78, 4.792, 17.228], [-3.743, 6.005, 17.038], [-1.159, 6.723, 17.136], [-5.642, 7.887, 17.234], [-3.021, 8.579, 17.143], [-7.551, 9.81, 17.164], [-4.952, 10.528, 17.226], [-9.429, 11.676, 17.23], [-6.82, 12.403, 17.169], [-11.375, 13.61, 17.136], [-8.743, 14.314, 17.232], [1.158, 3.297, 19.37], [0.446, 0.684, 19.37], [-0.742, 5.197, 19.37], [-1.455, 2.584, 19.37], [-2.642, 7.098, 19.37], [-3.355, 4.485, 19.37], [-4.543, 8.998, 19.37], [-5.255, 6.385, 19.37], [-6.443, 10.898, 19.37], [-7.156, 8.285, 19.37], [-8.343, 12.798, 19.37], [-9.056, 10.186, 19.37], [-10.244, 14.699, 19.37], [-10.956, 12.086, 19.37], [2.267, 4.405, 21.583], [1.554, 1.792, 21.583], [0.366, 6.306, 21.583], [-0.346, 3.693, 21.583], [-1.534, 8.206, 21.583], [-2.246, 5.593, 21.583], [-3.434, 10.106, 21.583], [-4.147, 7.493, 21.583], [-5.334, 12.007, 21.583], [-6.047, 9.394, 21.583], [-7.235, 13.907, 21.583], [-7.947, 11.294, 21.583], [-9.135, 15.807, 21.583], [-9.848, 13.194, 21.583]]}, "structure_relaxed_by_DFT": {"cell_angstrom": [[3.326, 3.326, 0.0], [-13.302, 13.302, 0.0], [0.0, 0.0, 27.083]], "elements": ["Zr", "Zr", "Zr", "Zr", "Zr", "Zr", "Zr", "Zr", "C", "C", "C", "C", "C", "C", "C", "C", "Zr", "Zr", "Zr", "Zr", "Zr", "Zr", "Zr", "Zr", "C", "C", "C", "C", "C", "C", "C", "C", "Zr", "Zr", "Zr", "Zr", "Zr", "Zr", "Zr", "Zr", "C", "C", "C", "C", "C", "C", "C", "C", "Zr", "Zr", "Zr", "Zr", "Zr", "Zr", "Zr", "Zr", "C", "C", "C", "C", "C", "C", "C", "C", "Ir", "Ir", "Ir", "Ir", "Ir", "Ir", "Ir", "Ir", "Ir", "Ir", "Ir", "Ir", "Ir", "Ir", "Ir", "Ir", "Ir", "Ir", "Ir", "Ir", "Ir", "Ir", "Ir", "Ir", "Ir", "Ir", "Ir", "Ir", "Ir", "Ir", "Ir", "Ir", "Ir", "Ir", "Ir", "Ir", "Ir", "Ir", "Ir", "Ir", "Ir", "Ir", "Ir", "Ir", "Ir", "Ir", "Ir", "Ir", "Ir", "Ir", "Ir", "Ir", "Ir", "Ir", "Ir", "Ir"], "positions_angstrom": [[-8.314, 11.639, 5.564], [-11.639, 11.639, 5.564], [-4.988, 8.314, 5.564], [-8.314, 8.314, 5.564], [-1.663, 4.988, 5.564], [-4.988, 4.988, 5.564], [1.663, 1.663, 5.564], [-1.663, 1.663, 5.564], [-6.651, 13.301, 5.5], [-9.976, 13.301, 5.5], [-3.325, 9.976, 5.5], [-6.651, 9.976, 5.5], [0.0, 6.65, 5.5], [-3.325, 6.65, 5.5], [-9.976, 16.627, 5.5], [0.0, 3.324, 5.5], [-9.977, 9.977, 7.834], [-9.977, 13.302, 7.834], [-6.651, 6.651, 7.834], [-6.651, 9.977, 7.834], [-3.326, 3.326, 7.834], [-3.326, 6.651, 7.834], [0.0, 0.0, 7.834], [0.0, 3.326, 7.834], [-8.314, 11.639, 7.834], [-11.639, 11.639, 7.834], [-4.988, 8.314, 7.834], [-8.314, 8.314, 7.834], [-1.663, 4.988, 7.834], [-4.988, 4.988, 7.834], [1.663, 1.663, 7.834], [-1.663, 1.663, 7.834], [-8.318, 11.647, 10.191], [-11.64, 11.642, 10.167], [-4.986, 8.313, 10.167], [-8.306, 8.31, 10.19], [-1.657, 4.986, 10.189], [-4.987, 4.99, 10.178], [1.664, 1.665, 10.179], [-1.665, 1.668, 10.19], [-9.988, 9.994, 10.157], [-9.974, 13.304, 10.176], [-6.649, 6.654, 10.176], [-6.634, 9.965, 10.157], [-3.313, 3.318, 10.172], [-3.327, 6.657, 10.142], [0.006, -0.001, 10.142], [-0.007, 3.338, 10.173], [-6.647, 13.303, 12.456], [-9.999, 13.323, 12.503], [-3.305, 9.955, 12.503], [-6.65, 9.981, 12.456], [-0.019, 6.675, 12.491], [-3.322, 6.651, 12.43], [-9.977, 16.632, 12.431], [0.024, 3.306, 12.492], [-8.294, 11.633, 12.495], [-11.666, 11.684, 12.609], [-4.944, 8.288, 12.611], [-8.321, 8.335, 12.492], [-1.689, 5.032, 12.555], [-4.975, 4.989, 12.483], [1.663, 1.676, 12.484], [-1.62, 1.637, 12.555], [2.205, 4.506, 14.661], [1.59, 1.778, 14.58], [0.374, 6.327, 15.079], [-0.325, 3.7, 15.08], [-1.546, 8.239, 14.577], [-2.146, 5.532, 14.66], [-3.422, 10.138, 15.106], [-4.215, 7.598, 14.816], [-5.272, 11.965, 14.548], [-6.052, 9.405, 15.021], [-7.218, 13.897, 15.022], [-7.984, 11.352, 14.551], [-9.024, 15.734, 14.811], [-9.812, 13.203, 15.105], [0.044, 2.158, 17.118], [2.657, 2.888, 17.016], [-1.87, 4.09, 17.194], [0.766, 4.78, 17.193], [-3.762, 5.982, 17.015], [-1.167, 6.694, 17.12], [-5.656, 7.877, 17.208], [-3.043, 8.562, 17.13], [-7.556, 9.788, 17.11], [-4.971, 10.507, 17.178], [-9.445, 11.656, 17.179], [-6.839, 12.395, 17.111], [-11.39, 13.584, 17.128], [-8.75, 14.297, 17.207], [1.147, 3.284, 19.334], [0.434, 0.671, 19.334], [-0.753, 5.184, 19.334], [-1.466, 2.571, 19.334], [-2.654, 7.084, 19.334], [-3.366, 4.471, 19.334], [-4.554, 8.984, 19.334], [-5.267, 6.372, 19.334], [-6.454, 10.885, 19.334], [-7.167, 8.272, 19.334], [-8.355, 12.785, 19.334], [-9.067, 10.172, 19.334], [-10.255, 14.685, 19.334], [-10.968, 12.072, 19.334], [2.255, 4.392, 21.548], [1.543, 1.779, 21.548], [0.355, 6.292, 21.548], [-0.358, 3.68, 21.548], [-1.545, 8.193, 21.548], [-2.258, 5.58, 21.548], [-3.446, 10.093, 21.548], [-4.158, 7.48, 21.548], [-5.346, 11.993, 21.548], [-6.058, 9.38, 21.548], [-7.246, 13.894, 21.548], [-7.959, 11.281, 21.548], [-9.146, 15.794, 21.548], [-9.859, 13.181, 21.548]]}, "notes_on_the_results": {"warnings": ["By PET-MAD's energies of known phases, these two would react, by 0.24 eV an atom. This is their contact before any new phase has grown."]}, "run_times": ["search of a film's placings with PET-MAD (120 atoms): 101 s on 16 vCPUs (AMD EPYC).", "r²SCAN+rVV10 relaxation of a slab, 5 runs (56 to 120 atoms): 72 to 994 s each on 16 vCPUs (AMD EPYC, Intel Xeon)."]}